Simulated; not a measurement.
{"formula": "Li2Te", "space_group": "Fm-3m", "property": "Seebeck coefficient against doping and temperature", "of": {"carriers": "electrons"}, "method": {"name": "Boltzmann equation at a constant relaxation time, on HSE06's bands with spin–orbit coupling, as our own script fitted them to its levels and r²SCAN's", "program": "The DFT code and BoltzTraP2 26.3.1", "known_error": "In our only tests with gaps over 1 eV in r²SCAN, on three oxides and TiCoSb, whose gaps reach 2.2 eV, it fell short of all 14 measured coefficients, typically by a third."}, "notes": ["BoltzTraP2 interpolated the bands from 93 k-points that symmetry leaves distinct, and misses further points near the edges by about 1 meV.", "Each mass is that of one parabolic band with as many electrons and the same conductivity or Seebeck coefficient.", "While one sign of carrier conducts, the coefficient depends on how the relaxation time changes with energy, and not on its length. The second set of values has scattering in proportion to the density of states, which in doped crystals missed measurements by more, nearly always falling short, and sometimes had the wrong sign.", "The highest power factor is sought among the dopings of 10¹⁷ to 10²¹ per cm³ that give the coefficient the carriers' own sign, and leave the Fermi level within 0.5 eV of the gap.", "Doping only moves the Fermi level in the static crystal's bands, which is crude at 10²¹ per cm³. Phonon drag and polarons are left out, and whether the crystal can be so doped or so heated isn't calculated.", "The remaining notes are on the crystal's structure and ground state.", "The gap in r²SCAN is typically 20 to 30% too narrow, by our tests.", "With spin–orbit coupling a gap in r²SCAN is usually too narrow, so it needn't be nearer the real one than the gap without."], "caution": "The crystal's structure or ground state is in some doubt; see the notes after the results.", "structure": {"cell": {"a": 6.512}, "sites": [["Li", "8c", 0.25, 0.25, 0.25], ["Te", "4a", 0, 0, 0]], "relaxed_in": "r²SCAN", "starting_structure": "a measured one from the Crystallography Open Database"}, "values": {"net_doping_per_cm3": [1e+18, 1e+19, 1e+20, 1e+21], "seebeck_coefficient_microvolt_per_K": {"300 K": [-457, -263, -98, -24], "600 K": [-547, -350, -166, -47], "900 K": [-601, -403, -213, -70]}, "seebeck_coefficient_with_scattering_by_density_of_states_microvolt_per_K": {"300 K": [-408, -218, -69, -12], "600 K": [-499, -303, -126, -25], "900 K": [-552, -354, -168, -39]}, "conductivity_over_relaxation_time_1e18_per_ohm_m_s": {"300 K": [0.08, 0.8, 7.8, 69], "600 K": [0.078, 0.78, 7.7, 69], "900 K": [0.076, 0.76, 7.5, 68]}, "fermi_level_above_the_conduction_band_bottom_eV": {"300 K": [-0.07, -0.01, 0.1, 0.45], "600 K": [-0.2, -0.08, 0.07, 0.44], "900 K": [-0.35, -0.17, 0.04, 0.43]}, "conductivity_mass_in_electron_masses": {"300 K": [0.35, 0.35, 0.36, 0.41], "600 K": [0.36, 0.36, 0.37, 0.41], "900 K": [0.37, 0.37, 0.38, 0.41]}, "seebeck_mass_in_electron_masses": {"300 K": [0.75, 0.76, 0.76, 0.79], "600 K": [0.76, 0.76, 0.76, 0.8], "900 K": [0.77, 0.77, 0.77, 0.8]}, "highest_power_factor_over_relaxation_time_1e10_W_per_m_K2_s": {"300 K": 7.9, "600 K": 22, "900 K": 39}, "doping_at_that_power_factor_per_cm3": {"300 K": 6e+19, "600 K": 2e+20, "900 K": 3e+20}, "seebeck_coefficient_at_that_power_factor_microvolt_per_K": {"300 K": -131, "600 K": -134, "900 K": -135}, "gap_of_these_bands_eV": 2.91}, "ground_state": {"method": "r²SCAN", "program": "dft", "energy_above_hull_meV_per_atom": 0, "magnetic_order": "none"}, "notes_on_the_results": {"notes": ["The bands are r²SCAN's, corrected by a fit to HSE06's own levels at 56 k-points. Near the edges the fit misses a point that is left out of it by about 1 meV, on average.", "The bands have a gap of 2.91 eV, against a gap of 2.68 eV in r²SCAN with spin–orbit coupling.", "Within 0.3 eV of their bottom, the conduction bands have minima at X (3 valleys). Valleys with a barrier of under 15 meV between them count as one.", "The remaining notes are on the crystal's structure and ground state.", "Learned potentials relaxed some other structures of this formula and put them higher, and DFT didn't calculate them, so one may still be lower."]}, "run_times": {"this_property": ["r²SCAN+SOC single point with band energies, 4 runs (3 atoms, 5×5×5 k-mesh): from 6 s (bands at 29 k-points) to 11 s (bands at 67 k-points) on 4 vCPUs (AMD EPYC), summing to 32 s.", "Gaussian-process model of a hybrid's correction to the bands, 3 runs: 1 s each on 4 vCPUs (AMD EPYC), summing to 3 s.", "HSE06+SOC single point with band energies, 2 runs (3 atoms, 4×4×4 k-mesh, light settings): 12 s (bands at 20 k-points) and 14 s (bands at 28 k-points) on 16 vCPUs (AMD EPYC).", "BoltzTraP2, band interpolation and Boltzmann transport (3 atoms, 4 bands, 93 irreducible k-points): 6 s on 4 vCPUs (AMD EPYC).", "BoltzTraP2, band interpolation and search for valleys (3 atoms, 4 bands, 93 irreducible k-points): 4 s on 4 vCPUs (AMD EPYC).", "Together these used 9.9 vCPU-minutes."]}}